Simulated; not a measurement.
{"formula": "Ca4P6O19", "space_group": "P-1", "property": "point defect", "of": {"defect": "interstitial Ca"}, "method": {"name": "r²SCAN supercell at one k-point, searched from several starting structures in PBEsol, relaxed in VASP, given its energies by single points in our DFT code, corrected for its size, and set against HSE06's band edges", "program": "VASP 6.6.1 for the supercells' structures, with our DFT code for their energies, our DFT code for the band edges and the permittivity, and pydefect 0.10.1 for the correction", "known_error": "This sort of defect wasn't checked systematically, but donors' levels deeper than 0.1 eV were 0.4 eV from measured ones on average, and anion vacancies' 0.6 eV; formation energies were 0.5 eV off for Schottky and Frenkel pairs, nearly all in halides, and a like calculation of neutral oxygen vacancies was 0.8 eV off. All those tests but the oxygen vacancies' had VASP's energies for the supercells, and not our DFT code's. The cells weren't relaxed again in our DFT code, which would usually change the energies only slightly."}, "notes": ["Charges from +2 to 0 were calculated, in a supercell of 116 atoms whose images lie 11.3 Å apart. There, at one mean-value k-point, away from Γ, VASP relaxed seven defect structures with PBEsol, and then, with r²SCAN, the best at each charge that the defect held. A relaxation stops, often at its first step in the second functional, once it is predicted to gain under 4 meV more in the first or 8 meV in the second, and that gain is counted. One that runs out of steps may have up to 50 meV left. The size correction (after Kumagai and Oba) uses a static permittivity of 6.1 to 10.7 by axis.", "Only its likeliest places were calculated, so a lower one may have been missed. Only the nearest neighbours are listed, so longer bonds may be left out. HSE06 often makes so wide a gap too narrow, by a few tenths of an eV or, in the widest, by over 2 eV, so levels may lie further from one edge or both than is given, and one just inside the true gap may be missed. The edges' error also passes into the formation energies of charged states, and of those with a shallow or localised carrier.", "The remaining notes are on the crystal's structure and ground state.", "The gap in r²SCAN is typically 20 to 30% too narrow, by our tests."], "caution": "Some of these results are doubtful; see the notes after them.", "values": {"host_band_gap_eV": 7.43, "stable_charges": [2, 0], "further_charges_may_be_stable": true, "transition_levels": [{"charges": "+2/0", "above_valence_band_eV": 4.44, "below_conduction_band_eV": 3.0}], "formation_energy_with_fermi_level_at_valence_band_top_eV": {"+2": -4.95, "+1": 0.32, "0": 3.92}, "formation_energy_with_fermi_level_in_mid_gap_eV": 2.49, "growth_for_these_energies": {"favours_the_defect": "most", "chemical_potentials_from_elements_at_0_K_eV": {"Ca": -5.36}, "in_equilibrium_with": ["elemental P", "solid Ca₂P₂O₇", "solid CaP₂O₆"]}, "opposite_growth": {"chemical_potentials_from_elements_at_0_K_eV": {"Ca": -7.45}, "in_equilibrium_with": ["O₂ gas at 1000 K and 1 bar", "solid Ca₂P₂O₇", "solid CaP₂O₆"], "adds_to_formation_energy_eV": 2.09}}, "structure": {"cell": {"a": 6.872, "b": 9.173, "c": 12.82, "alpha": 109.59, "beta": 99.91, "gamma": 91.63}, "sites": [["Ca", "2i", 0.0264, 0.1837, 0.1478], ["Ca", "2i", 0.0986, 0.6484, 0.3338], ["Ca", "2i", 0.1878, 0.0094, 0.6348], ["Ca", "2i", 0.3537, 0.8716, 0.1223], ["P", "2i", 0.125, 0.1875, 0.88], ["P", "2i", 0.2049, 0.6307, 0.6212], ["P", "2i", 0.2728, 0.0526, 0.3754], ["P", "2i", 0.2857, 0.4621, 0.0923], ["P", "2i", 0.3733, 0.3314, 0.5833], ["P", "2i", 0.465, 0.759, 0.8496], ["O", "2i", 0.0023, 0.1172, 0.9436], ["O", "2i", 0.0061, 0.7753, 0.2126], ["O", "2i", 0.0496, 0.5941, 0.6795], ["O", "2i", 0.1113, 0.0958, 0.2973], ["O", "2i", 0.1286, 0.4324, 0.1523], ["O", "2i", 0.1601, 0.7245, 0.5462], ["O", "2i", 0.1792, 0.9681, 0.4417], ["O", "2i", 0.2197, 0.2677, 0.6307], ["O", "2i", 0.2404, 0.35, 0.9652], ["O", "2i", 0.2891, 0.0892, 0.8369], ["O", "2i", 0.2887, 0.477, 0.5504], ["O", "2i", 0.3066, 0.8138, 0.9163], ["O", "2i", 0.3355, 0.6204, 0.0943], ["O", "2i", 0.3502, 0.1336, 0.1202], ["O", "2i", 0.3892, 0.2156, 0.4635], ["O", "2i", 0.3902, 0.7255, 0.7181], ["O", "2i", 0.4241, 0.6185, 0.3492], ["O", "2i", 0.4378, 0.9725, 0.3201], ["O", "2i", 0.4901, 0.4047, 0.1422]], "relaxed_in": "r²SCAN", "starting_structure": "a calculated one from the Materials Project"}, "ground_state": {"method": "r²SCAN", "program": "our DFT code", "energy_above_hull_meV_per_atom": 1, "magnetic_order": "none"}, "notes_on_the_results": {"notes": ["Aligned by the mean electrostatic potential, HSE06's valence-band top lies 0.83 eV below r²SCAN's, and its conduction-band bottom 0.35 eV above r²SCAN's, whose gap is 6.26 eV with the supercell's settings. Unless it is said below, a deep level stays put while those edges move, so its depth changes by that edge's shift.", "The formation energies and levels are from single points in our DFT code with r²SCAN, at the same k-point, on the structures that VASP relaxed: the perfect cell's and the defect's at charges of +2, +1 and 0. The elements' energies are our DFT code's too, as the chemical potentials are. The structures, the spins and the orbitals that decide which states count are VASP's. So are r²SCAN's own gap and band edges above.", "The level (+2/0) takes more than one electron at once (negative U), and there the charge +1 lies 0.83 eV higher.", "At a charge of +2, it has 7 O at 2.30 to 2.61 Å. At a charge of 0, it has 8 O at 2.27 to 2.77 Å, and one O atom has moved 1.0 Å off its site.", "From its element at 0 K, whatever else that would form, it costs 5.35 eV less.", "No run was made at a negative charge, since the search stops where PBEsol shows no level of the defect's own for more electrons, so such a state isn't ruled out.", "O₂ is taken as no richer than at 1000 K and 1 bar, and all else is at 0 K. With the Fermi level less than 2.47 eV above the valence-band top its energy is below zero, so it would form until it had pushed the Fermi level back."]}, "run_times": {"this_property": ["Our DFT code, r²SCAN single point (58 atoms, 18 k-points): 13 s on 16 vCPUs (AMD EPYC).", "Our DFT code, HSE06 single point with band energies (58 atoms, 12 k-points, bands at 1 k-point): 4.4 min on 32 vCPUs (AMD EPYC).", "Our DFT code, r²SCAN single point with band energies (58 atoms, 36 k-points, bands at 4 k-points): 26 s on 16 vCPUs (AMD EPYC).", "Our DFT code, r²SCAN DFPT Γ-point phonons, permittivity and Born charges with their ground state (58 atoms, 18 k-points, further k-points of its own for the field's response): 5.6 min on 16 vCPUs (AMD EPYC).", "pydefect, finite-size charge corrections, 7 runs: 2 to 3 s each on 4 vCPUs (AMD EPYC), summing to 17 s.", "Our DFT code, r²SCAN single point, 4 runs (1 k-point): from 71 s (117 atoms, charged cell) to 2.7 min (117 atoms, spin-polarised, charged cell) on 4 vCPUs (Intel Xeon), summing to 6.7 min.", "Its runs, timed or not, include those on the perfect crystal, and any on an element, but not those behind its hull of competing phases."]}}